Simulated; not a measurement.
{"formula": "GdOsRhSi2", "space_group": "I-4m2", "property": "relaxed structure and formation energy", "method": {"name": "r²SCAN", "program": "dft", "known_error": "On alloys and other crystals with few anions or none in our tests, it missed measured formation enthalpies by 0.05 eV per atom and volumes by 1.5% on average. Its competing phases and elements may have used any of our builds. Put on one zero, their energies agreed within 0.13 meV per atom in nine of ten, but about one magnetic run in fifty ended in another state."}, "notes": ["A learned potential took the relaxation's first steps, and DFT finished it. No distortion of lower symmetry was looked for, except any that an order of spins or orbitals brings, so the crystal may be unstable against one.", "The values with spin–orbit coupling rest on a further run, with no atom moved and the spins started along c. All the others leave it out.", "The hull is built from a list of measured and predicted phases of these elements, in the same method. Most of those were relaxed by a learned potential and then loosely by DFT, which in a few left the potential's cell as it was.", "In our tests the cohesive energies of 22 transition metals missed by 0.4 eV per atom on average, and a compound carries its elements' errors in proportion.", "The states at the Fermi level are averaged over about 0.1 eV.", "Our list of phases has no other structure of this formula, so none was compared.", "r²SCAN can choose the wrong magnetic order in a metal."], "values": {"formation_energy_eV_per_atom": -0.989, "energy_above_hull_meV_per_atom": 0, "cohesive_energy_eV_per_atom": 6.37, "band_gap_eV": 0.0, "states_at_fermi_level_per_eV_per_atom": 0.31, "unenhanced_sommerfeld_coefficient_mJ_per_K2_per_mol_of_atoms": 0.74, "density_g_per_cm3": 10.09, "volume_Å3_per_atom": 16.67, "magnetic_order": "antiferromagnetic", "kind_of_order_is_decided_in_this_method": true, "net_moment_μB_per_formula_unit": 0.0, "formation_energy_with_spin_orbit_eV_per_atom": -0.981, "band_gap_with_spin_orbit_eV": 0.0, "states_at_fermi_level_with_spin_orbit_per_eV_per_atom": 0.32, "dimensions_of_bonding": 3, "is_polar": false, "nearest_neighbours_Å": {"Os–Si": 2.38, "Rh–Si": 2.38, "Gd–Si": 3.18}, "neighbours": {"Gd": "8 Si at 3.18 Å, 4 Os at 3.20 Å and 4 Rh at 3.20 Å [2 more Si at 3.64 Å]", "Os": "4 Si at 2.38 Å, 4 Rh at 2.92 Å and 4 Gd at 3.20 Å", "Rh": "4 Si at 2.38 Å, 4 Os at 2.92 Å and 4 Gd at 3.20 Å", "Si": "2 Os at 2.38 Å, 2 Rh at 2.38 Å, 1 Si at 2.51 Å and 4 Gd at 3.18 Å [1 more Gd at 3.64 Å]"}, "lowest_mixture_of_other_formulas": [{"formula": "Gd2OsRh3Si4", "space_group": "P-4m2", "share_of_atoms": 0.5, "formation_energy_eV_per_atom": -1.075, "structure_is_by_analogy": true}, {"formula": "Gd2Os3RhSi4", "space_group": "P-4m2", "share_of_atoms": 0.5, "formation_energy_eV_per_atom": -0.877, "structure_is_by_analogy": true}], "energy_above_that_mixture_meV_per_atom": -13}, "structure": {"cell": {"a": 4.127, "c": 9.787}, "sites": [["Gd", "2a", 0, 0, 0], ["Os", "2c", 0, 0.5, 0.25], ["Rh", "2d", 0, 0.5, 0.75], ["Si", "4e", 0, 0, 0.3719]], "relaxed_in": "r²SCAN", "before_relaxation": {"source": "a calculated one from the Open Quantum Materials Database", "space_group": "I-4m2", "cell": {"a": 4.141, "c": 9.819}, "sites": [["Gd", "2a", 0, 0, 0], ["Os", "2c", 0, 0.5, 0.25], ["Rh", "2d", 0, 0.5, 0.75], ["Si", "4e", 0, 0, 0.3734]]}}, "notes_on_the_results": {"notes": ["The formation energy is relative to ferromagnetic hcp Gd, hcp Os, fcc Rh and diamond Si.", "The relaxed crystal is itself among the listed phases, one from OQMD."]}, "run_times": {"relaxation_and_ground_state": ["The learned potential PET-OMat, first guess at the structure, which DFT may not use (5 atoms): 11 s on 4 vCPUs (AMD EPYC).", "r²SCAN single point, 9 runs (spin-polarised): from 15 s (5 atoms, 128 k-points) to 47 s (5 atoms, 1,125 k-points) on 4 vCPUs (Intel Xeon), summing to 4.0 min.", "r²SCAN single point, 2 runs (10 atoms, spin-polarised): 13 s (256 k-points, light settings) and 17 s (576 k-points) on 16 vCPUs.", "r²SCAN relaxation (5 atoms, 512 k-points, spin-polarised, 5 steps): 43 s on 4 vCPUs (Intel Xeon).", "r²SCAN relaxation (10 atoms, 576 k-points, spin-polarised, 5 steps): 45 s on 16 vCPUs (Intel Xeon).", "r²SCAN single point with band energies (10 atoms, 576 k-points, bands at 414 k-points, spin-polarised): 72 s on 16 vCPUs (Intel Xeon).", "r²SCAN single point with density of states (10 atoms, 147 k-points, 1,176-point k-mesh for the density of states, spin-polarised): 29 s on 16 vCPUs (Intel Xeon).", "r²SCAN+SOC single point with density of states (10 atoms, 147 k-points, 1,176-point k-mesh for the density of states): 2.2 min on 16 vCPUs (Intel Xeon).", "Together these used 1.7 vCPU-hours."]}}